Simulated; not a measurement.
{"defect": "a vacancy of O", "place": "2.5 Å from the electrode's outer plane at interface 2", "stack": "amorphous Al₂O₃ between Mo(110) electrodes", "series": ["A vacancy of O, in a stack of amorphous Al₂O₃ between Mo(110) electrodes, by its depth", "A vacancy of O at the interface, for amorphous Al₂O₃ between electrodes, by the electrode"], "model": "The clean cell has 245 atoms and an area of 112 Å², with sides of 10.3 and 10.9 Å. It repeats the electrode and the oxide with no vacuum, so it's a shorted capacitor with two interfaces, whose outer planes of metal are 18.4 Å apart. The electrode is 5 atomic planes of bcc Mo(110). It has r²SCAN's lattice. The oxide has its exact formula, with no further oxygen for the electrode. So thin a glass lies partly in layers along the electrodes. The learned potential PET-MAD melted the oxide and cooled it over 19 ps to its bulk's density, with springs that kept the electrode whole and the layers from mixing. r²SCAN took the lowest of 3 such stacks, moved oxygen between its faces and its middle to let out a frozen charge, tried 56 local disturbances on it (none of the last round lowered it by over 0.06 eV), and relaxed its atoms and period. It is one model, and a real interface has many structures. A barrier comes from a straight line through the oxide's inner potentials, extended towards the metal, though in a glass they can bend. ", "method": "Plane-wave PAW DFT in our DFT code, with waves that fade out about a cutoff of 510 eV and end at 561, a shifted 2×2×1 k-mesh and 0.2 eV of Gaussian smearing, extrapolated to none. The meta-GGA r²SCAN relaxed all the atoms. The screened hybrid HSE06, the meta-GGA LAK and the GGA PBEsol are single points on its structures. Each functional's last run had a search for lower electronic states, and a free spin unless a note says otherwise. A hybrid gives the oxide the widest gap of these, and is the least suited to the metal. The learned potential PET-MAD relaxed 17 starts at this site. r²SCAN relaxed 3 of the resulting forms. Before r²SCAN's lowest form was chosen, another learned potential relaxed 64 distortions of the best so far, which gave no new form to try. The lattice is the clean stack's. Every formation energy includes r²SCAN's step to a 4×4×1 mesh, which is −0.01 eV. The oxide's band edges are its bulk's in the same functional, lined up by the potential at its inner atoms. A glass's lie in the tails of its bands. The cell is neutral, so any charge on the defect comes from the electrodes, whose Fermi level sets it. Every value is for this cell's 8.9 × 10¹³ defects per cm², with no correction to a lone defect. Inside the oxide that density favours smaller charges, lowers a positive defect's levels and raises a negative one's. No value has vibrations or temperature.", "known_errors": "Against 10 measured barriers for electrons, in stacks with stoichiometric interfaces, HSE06 was 1.34 eV off on average (42% of their size), mostly too low. That failed our check, as it did no better between like cases than predicting no change. Against 8 measured barriers for electrons, in stacks with oxidised interfaces, HSE06 was 0.80 eV off on average (25% of their size), mostly too low. That failed our check, as it did no better between like cases than predicting no change. A defect's shift of the barrier had the measured sign in 9 of 9 cases in HSE06, as a median over sites, though 7 of those medians were under 0.1 eV. No formation energy or size of a shift was checked. Where this model's barriers differ from a real gate's, a defect inside the oxide can take another charge there, and its energy differs by about its charge times that. In r²SCAN, doubling the cell's area (at one k-point) lowered the formation energies of charged defects inside the oxide by 0.07 to 0.21 eV in HfO₂ (four cases, averaging 3.5% of their mean size) and by 0.4 to 0.5 eV in SiO₂ (three, 23%). It moved two in amorphous Al₂O₃ by −0.1 and +0.7 eV, the second of which had rebuilt the small cell's glass, and two at an interface by up to 0.06 eV. A harder search, from other random starts, agreed within 0.02 eV in 22 of 23 sampled cases, and lowered one O vacancy in a glass by 1.4 eV (23%). Both used only PET-MAD. Further starts from another learned potential lowered 5 of 50 cases by over 0.1 eV, by a median of 0.4 eV (19%) and up to 4.8, and the method says whether this case had those. No search annealed, so a lower form can still be missed, above all in a glass.", "notes": ["The barrier's shift is this form's, and not the defect's in general. In r²SCAN another form is 0.03 eV higher, and at this cell's density shifts it by +0.43 eV instead of +0.15.", "In LAK the program warned that some Bader basins are unstable, as they can be in a metal, so those atoms' charges are less sure."], "conventions": "A formation energy exchanges atoms with O₂ molecules. Edges and peaks count from the Fermi level, and the near atoms' places from the defect, with z rising through the oxide from interface 1 to 2. The barrier runs from the Fermi level to the oxide's conduction edge. The bands' shift fades towards a far electrode because the two are shorted. The barrier's shift follows that of the bands back to the nearer interface, and a positive one raises the electrode's effective work function. A peak is one in the density of Kohn–Sham states on the oxide's atoms near the defect, between −5 and +2.8 eV, and isn't a charge transition level. An orbital of both spins that lay wholly on those atoms would count as two states. The energy of moving this site's O atom elsewhere is the vacancy's formation energy plus that of the O in its new place, in a separate cell with r²SCAN's structure, so the two don't interact. A negative scavenging energy means that the electrode's interior would take it. An O that is added at the interface often takes another's site and pushes that one along it or into the oxide, so its energy depends on this model's structure.", "the_site_in_the_clean_stack_in_r²SCAN": [{"atom": "O164", "bonds_angstrom": ["Al 1.76", "Al 1.76", "Mo 2.37"], "bader_charge": -1.67}], "formation_energy_eV": {"HSE06": 5.33, "LAK": 5.62, "r²SCAN": 5.71, "PBEsol": 5.32}, "scavenging_energies_eV": {"between the electrode's inner atoms": {"HSE06": 4.92, "LAK": 4.94, "r²SCAN": 4.95, "PBEsol": 4.52}}, "moving_its_O_to_the_nearer_interface_eV": {"HSE06": 1.61, "LAK": 1.79, "r²SCAN": 1.81, "PBEsol": 1.5}, "electron_barrier_of_the_clean_interface_eV": {"HSE06": 1.73, "LAK": 1.45, "r²SCAN": 1.39, "PBEsol": 0.98}, "shift_of_that_barrier_eV": {"HSE06": 0.14, "LAK": 0.17, "r²SCAN": 0.15, "PBEsol": 0.13}, "agreement_of_the_functionals": {"formation_energy": "the same sign in all, with a spread of 0.39 eV, or 7% of its mean size", "shift_of_the_barrier": "the same sign in all, with a spread of 0.04 eV, or 27% of its mean size"}, "relaxed_structure": {"r²SCAN": {"bonds_angstrom": {"Al149": {"O139": 1.83, "O109": 1.85, "O151": 1.87, "Mo10": 2.85}, "Al157": {"O124": 1.79, "O121": 1.82, "O101": 1.92}, "Mo10": {"Mo14": 2.61, "Mo9": 2.7, "Mo11": 2.75, "Mo6": 2.84, "Al149": 2.85, "Mo30": 2.91, "Mo25": 3.04, "Mo15": 3.09, "Mo29": 3.24, "Mo5": 3.34, "Mo26": 3.38}}, "distances_across_the_vacancy_angstrom": {"Al149–Al157": {"now": 3.16, "clean": 3.18}, "Al149–Mo10": {"now": 2.85, "clean": 3.19}, "Al157–Mo10": {"now": 3.37, "clean": 3.76}}, "new_bonds_between_host_atoms_angstrom": {"Mo10–Al149": 2.85}, "largest_move_of_a_host_atom_angstrom": {"within 5 Å": 0.24, "beyond": 0.18}, "near_atoms_angstrom": {"Al157": [-0.79, -1.17, -0.82], "Al149": [0.9, 1.42, -0.21], "Mo10": [-0.18, 0.27, 2.17], "O109": [1.41, 1.24, -1.98], "O101": [-0.91, -0.47, -2.6], "O151": [-0.3, 2.85, -0.22], "O145": [-2.55, 1.02, -0.89], "O182": [2.89, -0.32, -0.61], "O121": [-2.56, -1.53, -0.65], "O124": [-0.13, -2.78, -1.28], "Al185": [-2.05, 2.41, 0.19], "O139": [2.49, 2.22, 0.23], "Al108": [-3.35, -0.12, 0.26], "Mo14": [0.08, -2.32, 2.45], "Mo9": [2.44, -0.26, 2.52], "Al104": [2.66, -0.07, -2.37], "Al209": [-2.45, 0.49, -2.56], "Mo11": [-2.77, 1.12, 2.54], "Mo15": [-2.58, -1.64, 2.57], "Mo6": [-0.36, 3.08, 2.54], "Mo5": [2.29, 2.51, 2.41], "Mo30": [-1.33, -0.59, 4.7], "Mo29": [1.29, -1.26, 4.62], "Mo25": [1.07, 1.45, 4.67], "Mo26": [-1.53, 2.08, 4.68]}}}, "other_minima_without_the_electronic_search": {"r²SCAN": [{"eV_higher": 0.03}, {"eV_higher": 0.32}]}, "electrons": {"HSE06": {"oxide_edges_nearest_the_defect_in_the_clean_stack_eV": {"valence": -3.7, "conduction": 1.74}, "those_edges_as_the_layer_of_defects_shifts_them_eV": {"valence": -3.63, "conduction": 1.81}, "peaks_that_it_adds_in_that_gap": [{"eV": -2.87, "state": "filled", "states_on_the_near_atoms": 0.8, "mostly_on": ["Al157", "Al149"]}], "bader_electrons_gained_by_the_electrode": 0.38, "bader_charges": {"Al149": 1.88, "Al157": 1.84, "Mo10": -0.23}, "their_changes_from_the_clean_stack": {"Al149": -0.69, "Al157": -0.73, "Mo10": -0.36}, "spin_on_the_near_atoms_muB": 0.0, "shift_of_the_oxide's_bands_eV_by_distance_from_that_interface": {"4 Å": 0.07, "7 Å": 0.1, "10 Å": 0.08, "12 Å": 0.05, "15 Å": 0.03}}, "LAK": {"oxide_edges_nearest_the_defect_in_the_clean_stack_eV": {"valence": -3.02, "conduction": 1.46}, "those_edges_as_the_layer_of_defects_shifts_them_eV": {"valence": -2.93, "conduction": 1.55}, "peaks_that_it_adds_in_that_gap": [{"eV": -2.59, "state": "filled", "states_on_the_near_atoms": 0.9, "mostly_on": ["Al157", "Al149"]}], "bader_electrons_gained_by_the_electrode": 0.35, "bader_charges": {"Al149": 1.83, "Al157": 1.8, "Mo10": -0.17}, "their_changes_from_the_clean_stack": {"Al149": -0.75, "Al157": -0.79, "Mo10": -0.29}, "spin_on_the_near_atoms_muB": 0.0, "shift_of_the_oxide's_bands_eV_by_distance_from_that_interface": {"4 Å": 0.09, "7 Å": 0.12, "10 Å": 0.09, "12 Å": 0.06, "15 Å": 0.03}}, "r²SCAN": {"oxide_edges_nearest_the_defect_in_the_clean_stack_eV": {"valence": -2.98, "conduction": 1.39}, "those_edges_as_the_layer_of_defects_shifts_them_eV": {"valence": -2.9, "conduction": 1.47}, "peaks_that_it_adds_in_that_gap": [{"eV": -2.48, "state": "filled", "states_on_the_near_atoms": 0.8, "mostly_on": ["Al157", "Al149"]}], "bader_electrons_gained_by_the_electrode": 0.37, "bader_charges": {"Al149": 1.87, "Al157": 1.83, "Mo10": -0.2}, "their_changes_from_the_clean_stack": {"Al149": -0.7, "Al157": -0.75, "Mo10": -0.34}, "spin_on_the_near_atoms_muB": 0.0, "shift_of_the_oxide's_bands_eV_by_distance_from_that_interface": {"4 Å": 0.07, "7 Å": 0.1, "10 Å": 0.08, "12 Å": 0.05, "15 Å": 0.03}}, "PBEsol": {"oxide_edges_nearest_the_defect_in_the_clean_stack_eV": {"valence": -2.63, "conduction": 0.99}, "those_edges_as_the_layer_of_defects_shifts_them_eV": {"valence": -2.56, "conduction": 1.05}, "peaks_that_it_adds_in_that_gap": [{"eV": -2.22, "state": "filled", "states_on_the_near_atoms": 0.9, "mostly_on": ["Al157", "Al149"]}], "bader_electrons_gained_by_the_electrode": 0.35, "bader_charges": {"Al149": 1.84, "Al157": 1.81, "Mo10": -0.2}, "their_changes_from_the_clean_stack": {"Al149": -0.68, "Al157": -0.71, "Mo10": -0.34}, "spin_on_the_near_atoms_muB": 0.0, "shift_of_the_oxide's_bands_eV_by_distance_from_that_interface": {"4 Å": 0.06, "7 Å": 0.09, "10 Å": 0.07, "12 Å": 0.04, "15 Å": 0.03}}}, "in_a_second_code": {"about": "r²SCAN single points in VASP at 600 eV, on the same structures and 2×2×1 mesh, with and without spin, and with its own molecules' energies and our DFT code's step to the denser mesh.", "formation_energy_eV": 5.73, "shift_of_the_barrier_eV": 0.16}, "run_times": ["search of the defect's forms with the learned potential PET-MAD, 3 runs (244 to 246 atoms): 175 to 366 s each on 16 vCPUs (AMD EPYC).", "relaxation with r²SCAN in our DFT code, 20 runs (244 to 246 atoms): 64 to 524 s each on 16 vCPUs (AMD EPYC, Intel Xeon).", "single point with r²SCAN in our DFT code, 8 runs (244 to 246 atoms): 277 to 1,305 s each on 16 vCPUs (AMD EPYC, Intel Xeon).", "relaxations with a learned potential, and not DFT, 3 runs (244 to 246 atoms): 7 to 9 s each on one shared H100.", "single point with HSE06 in our DFT code, 4 runs (244 to 246 atoms): 123 to 172 s each on one H200.", "single point with LAK in our DFT code, 4 runs (244 to 246 atoms): 856 to 1,896 s each on 16 vCPUs (AMD EPYC).", "single point with PBEsol in our DFT code, 4 runs (244 to 246 atoms): 399 to 832 s each on 16 vCPUs (AMD EPYC, Intel Xeon).", "survey of an interstitial's places with the learned potential PET-MAD, 2 runs (246 atoms): 113 to 228 s each on 16 vCPUs (AMD EPYC)."]}